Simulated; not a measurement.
{"formula": "Cr5S8", "space_group": "C2/m", "property": "surface energy and work function", "of": {"face": "(2 0 -1)", "termination": "half a plane of Cr, with 3 S at 1.38 Å beneath it as cut"}, "method": {"name": "r²SCAN on a slab", "program": "dft", "known_error": "In our r²SCAN tests on four faces of Fe and Ni, work functions were 0.25 to 1.0 eV too low, and Fe's mean surface energy matched measurement; other magnets' are untested."}, "notes": ["The slab was started in the crystal's magnetic order, and no other was tried at the face.", "The surface stress is rough: in our test on one face of a metal, it went from 0.8 to 1.9 N/m with the mesh and the thickness.", "The moments are sizes, for each element's outermost atoms, however deep those lie. Each is within a sphere whose radius is about 0.4 of its atom's shortest bond, so a change in that bond at the face changes the value by that alone.", "The cut leaves half of one plane on each side, and a face that ends in a whole plane can have very different values.", "The cut breaks 7.3 Cr–S (2.40 to 2.44 Å) and 2.4 Cr–Cr (2.89 Å) bonds per nm², for the two new faces together.", "The slab is bare and stoichiometric. A learned potential (PET-OMat) chose its cut and starting positions, from which r²SCAN relaxed it. A reconstruction may have been missed, and no other thickness was tried.", "The remaining notes are on the crystal's structure and ground state.", "Without a U, r²SCAN can turn an insulating sulfide or selenide with moments into a metal, as r²SCAN did GaV₄S₈ in our tests, though most such metals had no gap in HSE06 either.", "r²SCAN can give a metal moments that are too large, or that the real one lacks, and can choose the wrong order.", "r²SCAN's large moments on Cr made several metals' volumes over 5% too large in our tests."], "caution": "The crystal's structure or ground state is in some doubt; see the notes after the results.", "structure": {"cell": {"a": 10.976, "b": 6.868, "c": 8.033, "beta": 131.8}, "sites": [["Cr", "2a", 0, 0, 0], ["Cr", "4h", 0, 0.2725, 0.5], ["Cr", "4i", 0.2662, 0, 0.0059], ["S", "4i", 0.0207, 0, 0.3224], ["S", "4i", 0.4581, 0, 0.6722], ["S", "8j", 0.213, 0.2389, 0.1702]], "relaxed_in": "r²SCAN", "starting_structure": "a calculated one from the Materials Project", "slab": {"atoms": 52, "thickness_A": 11.0, "surface_cell": {"a": 6.9, "b": 11.92, "gamma": 89.7}}}, "values": {"surface_energy_J_per_m2": 0.64, "work_function_eV": 5.14, "tensile_surface_stress_averaged_over_directions_N_per_m": 0.2, "outer_atoms_move_out_from_slab_middle_A": {"Cr": -0.38}, "moment_within_spheres_of_topmost_atoms_μB": {"Cr": 2.51}, "their_moment_within_spheres_in_the_crystal_μB": {"Cr": 2.55}}, "ground_state": {"method": "r²SCAN", "program": "dft", "energy_above_hull_meV_per_atom": 29, "magnetic_order": "ferrimagnetic", "kind_of_order_is_decided_in_this_method": false}, "notes_on_the_results": {"notes": ["Another cut of this face gives 0.7 J/m², as the mean of its two sides.", "The remaining notes are on the crystal's structure and ground state.", "Learned potentials relaxed some other structures of this formula and put them higher, and DFT didn't calculate them, so one may still be lower.", "The magnetic order is undecided, since the lowest states are too close to rank with confidence.", "Against the structure on which the magnetic orders were first compared, the lowest one's relaxation strains the crystal by up to 1.8% and shifts atoms by up to 0.06 Å."]}, "run_times": {"this_property": ["The learned potential PET-OMat, first guess at the structure, which DFT may not use (13 atoms): 12 s on 4 vCPUs (AMD EPYC).", "The learned potential PET-OMat, screening and relaxations of candidate slabs, 3 runs (at most 96 atoms): from 81 s (1 face) to 3.8 min (14 faces) on 16 vCPUs (AMD EPYC), summing to 6.7 min.", "r²SCAN relaxation in a fixed cell, 4 runs (spin-polarised, cell with vacuum): from 62 s (26 atoms, 36 k-points, 6 steps) to 3.6 min (52 atoms, 24 k-points, 7 steps) on 16 vCPUs (AMD EPYC), summing to 7.0 min.", "r²SCAN single point, 8 runs (spin-polarised): from 39 s (13 atoms, 768 k-points) to 2.4 min (26 atoms, 480 k-points) on 16 vCPUs (AMD EPYC), summing to 11 min.", "Together these used 6.6 vCPU-hours.", "These runs were for 4 cuts of its faces together."]}}